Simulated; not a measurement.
{"formula": "SrNi(SeO4)2", "space_group": "R-3", "property": "surface energy and band edges", "of": {"face": "(0 0 0 1)", "termination": "half a plane of Ni, with 3 O at 1.23 Å beneath it as cut"}, "method": {"name": "r²SCAN+U (U = 2.4 eV on Ni) on a slab", "program": "dft"}, "notes": ["The cut leaves half of one plane on each side, and a face that ends in a whole plane can have very different values.", "The cut breaks 14.3 Ni–O (2.07 Å) bonds per nm², for the two new faces together.", "With a U, the d or f electrons at a face may have several states, and no other was sought.", "The slab is bare and stoichiometric. A learned potential (PET-OMat) chose its cut and starting positions, from which r²SCAN+U relaxed it, with its middle held.", "The remaining notes are on the crystal's structure and ground state.", "In our tests on oxides of divalent Mn or Ni, the gap in r²SCAN with a U was mostly too narrow, by up to 1.8 eV.", "r²SCAN+U can choose the wrong magnetic order, or give one to a crystal that really has none."], "caution": "Some of these results are doubtful; see the notes after them.", "values": {"surface_energy_J_per_m2": null, "ionisation_energy_eV": null, "electron_affinity_eV": null}, "structure": {"cell": {"a": 4.925, "c": 21.7}, "sites": [["Sr", "3a", 0, 0, 0], ["Ni", "3b", 0, 0, 0.5], ["Se", "6c", 0, 0, 0.244], ["O", "6c", 0, 0, 0.32], ["O", "18f", 0.0028, 0.3239, 0.2234]], "relaxed_in": "r²SCAN+U (U = 2.4 eV on Ni)", "starting_structure": "a calculated one from the Alexandria database", "slab": {"atoms": 48, "thickness_A": 14.5, "surface_cell": {"a": 4.93, "b": 8.53, "gamma": 90.0}}}, "ground_state": {"method": "r²SCAN+U", "program": "dft", "energy_above_hull_meV_per_atom": 48, "magnetic_order": "ferromagnetic", "kind_of_order_is_decided_in_this_method": false}, "notes_on_the_results": {"notes": ["More than 3.5 Å below the face, neighbouring atoms move 0.7 Å against each other as the slab relaxes, so it may no longer be a piece of this crystal. So its figures are unreliable, and none is given as a value.", "The remaining notes are on the crystal's structure and ground state.", "The magnetic order is undecided, since the lowest states are too close to rank with confidence.", "The gap depends on the order: in r²SCAN+U and on the same k-points, another state, with opposed spins and no net moment, has a gap that is 0.06 eV wider."], "on_the_method": {"known_error": "None applies, since it gives no value."}}, "run_times": {"this_property": ["The learned potential PET-OMat, first guess at the structure, which DFT may not use (12 atoms): 7 s on 4 vCPUs (AMD EPYC).", "The learned potential PET-OMat, screening and relaxations of candidate slabs, 3 runs (at most 96 atoms): from 2.1 min (1 face) to 9.1 min (15 faces) on 16 vCPUs (AMD EPYC), summing to 14 min.", "r²SCAN+U relaxation in a fixed cell, 7 runs (spin-polarised, cell with vacuum): from 51 s (48 atoms, 8 k-points, 5 steps) to 3.9 min (132 atoms, 4 k-points, 8 steps) on 16 vCPUs (AMD EPYC), summing to 12 min.", "r²SCAN+U single point, 12 runs (spin-polarised): from 12 s (24 atoms, 60 k-points) to 3.3 min (132 atoms, 6 k-points, cell with vacuum) on 16 vCPUs (AMD EPYC), summing to 12 min.", "r²SCAN+U single point (12 atoms, 120 k-points, spin-polarised): 22 s on 4 vCPUs (AMD EPYC).", "r²SCAN+U single point with band energies, 3 runs (spin-polarised, cell with vacuum): from 2.6 min (72 atoms, 15 k-points, bands at 29 k-points) to 11 min (132 atoms, 6 k-points, bands at 17 k-points) on 16 vCPUs (AMD EPYC), summing to 16 min.", "r²SCAN+U single point with band energies, 2 runs (12 atoms, bands at 1 k-point, spin-polarised): 9 s (32 k-points) and 10 s (49 k-points) on 4 vCPUs (AMD EPYC).", "HSE06 single point, 4 runs (spin-polarised): from 16 s (12 atoms, 32 k-points) to 5.4 min (84 atoms, 2 k-points, cell with vacuum) on 16 vCPUs (AMD EPYC), summing to 12 min.", "Together these used 18 vCPU-hours.", "These runs were for 4 cuts of its faces together."]}}